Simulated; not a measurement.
{"formula": "Rb3Li2HgF8", "space_group": "P-3m1", "property": "Bader charges", "method": {"name": "r²SCAN, with Bader's analysis of the density", "program": "our DFT code", "known_error": "In our tests on over 100 crystals, our DFT code's and VASP's mean charges of an element differed by 0.01 e in the median, and by about 0.3 e at most, in perchlorates, where our DFT code's match a calculation with all the electrons."}, "notes": ["A Bader charge is not an oxidation state: in a salt it's usually smaller, and in an alloy it also counts how the atoms share the space.", "Our own script averages the atoms' charges, and gives any maximum of the density on a bond between two like atoms of a non-metal or metalloid to those atoms.", "Electrons between the atoms, as in an electride, count as an atom's unless the density has a maximum there.", "The values leave out spin–orbit coupling.", "The remaining notes are on the crystal's structure and ground state.", "Without a U, r²SCAN can turn an insulating oxide or halide with moments into a metal.", "r²SCAN can give a metal moments that are too large, or that the real one lacks, and can choose the wrong order."], "caution": "The crystal's structure or ground state is in some doubt; see the notes after the results.", "structure": {"cell": {"a": 5.95, "c": 7.766}, "sites": [["Rb", "1a", 0, 0, 0], ["Rb", "2d", "1/3", "2/3", 0.3368], ["Li", "2d", "1/3", "2/3", 0.7764], ["Hg", "1b", 0, 0, 0.5], ["F", "2d", "1/3", "2/3", 1], ["F", "6i", 0.1699, 0.8301, 0.6719]], "relaxed_in": "r²SCAN", "starting_structure": "a calculated one from the Alexandria database"}, "values": {"mean_charges_e": {"Rb": 0.91, "Li": 0.9, "Hg": 1.48, "F": -0.75}, "mean_basin_volumes_Å3": {"Rb": 26.0, "Li": 2.9, "Hg": 15.6, "F": 17.3}}, "ground_state": {"method": "r²SCAN", "program": "our DFT code", "energy_above_hull_meV_per_atom": 64, "magnetic_order": "ferromagnetic"}, "notes_on_the_results": {"notes": ["The remaining notes are on the crystal's structure and ground state.", "The Hg ions lie on a symmetry axis and, by a rough count from the net moment, may have their d level partly filled. Uniform strains that split it led to no clearly lower state, but no run started from a Jahn–Teller distortion that alternates from ion to ion. So r²SCAN could have missed a gap that needs such a distortion, or an order of the orbitals or charges.", "The ground state's Fermi level lies less than 0.1 eV below a gap of about 4.4 eV, with 1 hole between them for every 14 atoms."]}, "run_times": {"this_property": ["Our DFT code, r²SCAN single point with Bader charges (14 atoms, 486 k-points, spin-polarised): 18 s on 16 vCPUs (AMD EPYC)."]}}